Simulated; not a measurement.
{"film": "amorphous In–Ga–Zn oxide (In:Ga:Zn = 5:1:3)", "defect": "an oxygen vacancy", "method": "Plane-wave PAW DFT in VASP 6.6.1, with the potentials In_d, Ga_d_GW, Zn, O and H, at 450 eV, in a periodic amorphous cell of about 72 metal atoms, made self-consistent at the one k-point (¼, ¼, ¼). Each run begins with a rough one in PBEsol, which in a charged cell gives a BRMIX warning, as it starts from neutral atoms. Every run is a single point at a structure that r²SCAN relaxed in our DFT code, in a cell that a learned potential had quenched. A defect's structure is a minimum from a search about one site. It needn't be the lowest there, nor its charge the stable one. The cell has one defect for about 100 O, and a uniform background cancels any charge. Its O are matched to the perfect film's by the least movement, which also names any vacant site, and a distance from the defect is from the nearest of that site and its H. The O K edge is the absorption of X-rays by one O's 1s electron, in the dipole approximation, as the mean of three polarisations. The cell is made self-consistent, without spin, with a whole 1s electron or half of one taken from that O and from the cell, in the meta-GGA r²SCAN or LAK. With that density held, the empty levels are found at four special k-points. A line's energy is its level, plus the cost in total energy of the whole hole in the same functional, plus one constant for each method, which puts crystalline ZnO's highest peak at 537.6 eV, the median of seven published spectra, which span 1.1 eV. Lines are Gaussians, 1 eV wide at half height, and there are no vibrations or excitations of a second electron. Everything is for 528 to 548 eV. The edge is where the cross-section first reaches 0.25 Mb, the mean energy is weighted by it, and a peak is a maximum that stands out by 3% of the highest. An initial-state shift is the depth of r²SCAN's 1s level with no hole, less the mean in the perfect cell. For that, the levels of the half of the atoms that lie furthest from the defect are aligned with the perfect cell's. The O is the hydroxyl's, or at a vacancy the one within 4 Å whose level the vacancy changes most, up or down. It's compared with the O at the same site of the perfect film. A film's spectrum would be the mean over all its O. The initial-state shifts aren't corrected for the charged defect's periodic images or background. In, Ga and Zn count as bonded to O within 2.65, 2.35 and 2.5 Å, and to H within 2.45, 2.2 and 2.25, and H to O within 1.3.", "film's_making": "The film is modelled by 6 cubic, periodic and stoichiometric cells of 168 atoms, with no surface and no hydrogen of their own. A learned potential cooled each from a melt, at 10 K/ps from 1,900 to 700 K, at no pressure. 2 more of this film's cells were dropped for beginning to crystallise. r²SCAN relaxed the cells to zero pressure, though a cube keeps a shear stress of about 1 GPa, and aged them: it put a vacancy (neutral, and +2) or a proton at each O, or a hydride beside each metal atom, relaxed, undid that and relaxed again, and kept any form that was over 0.04 eV lower with no O–O or metal–metal bond. A wider search can still find lower ones. A sputtered or ALD film isn't made so, and its structure may differ.", "known_errors": "At three sites in r²SCAN with a whole hole, a 3×3×3 mesh in place of the four k-points changed the cross-section by 1% on average, and moved the edge and peaks by at most 0.1 eV, though a faint peak can come or go. No larger cell was tried, and no second code has repeated a spectrum.", "lab_check": "Six measured peaks of crystalline β-Ga₂O₃, In₂O₃ and Mg(OH)₂ were compared with our nearest ones. On the scale that we had fixed beforehand, from the highest peaks of ZnO and MgO, r²SCAN's with a whole hole were 1.0 eV off on average, or 30% of the peaks' spacing, which misses our bar of 15%. That matched different peaks of MgO, so after seeing the spectra we set the scale here on ZnO alone. On it the miss is 0.5 eV (15%) with a whole hole in either functional, which is no fresh test. Half a hole does as well on the oxides, but gives no separate first peak in the hydroxide. The heights weren't checked, and we found no measured spectrum of a film like these or of a defect.", "series": "O K edges: oxygen vacancies in amorphous In–Ga–Zn oxide (In:Ga:Zn = 5:1:3)", "cell": {"name": "cell 4, site 115", "atoms_with_no_defect": "In40 Ga8 Zn24 O96", "side_Å": 13.02, "film's_density_g/cm³": 6.31}, "charge": "+2", "metals_about_the_vacant_site_in_the_perfect_film": "In2Zn2", "atoms_within_4_Å_of_the_defect_or_described_below,_by_their_numbers_in_this_cell,_xyz_in_Å": "the vacant site: 0.00 0.00 0.00; In 17: 0.33 -2.29 -0.43; O 121: 1.24 -1.05 -1.88; O 163: -1.65 -1.86 0.18; Zn 67: 2.22 0.51 -1.02; Zn 52: 0.57 2.17 1.18; O 152: -1.50 0.62 -2.11; In 27: -2.64 -0.06 -0.44; O 99: 2.25 1.71 0.46; Zn 66: -0.61 2.36 -1.72; O 76: -0.80 2.97 0.13; O 111: 1.18 1.68 -2.31; O 90: -2.77 0.80 1.52; In 19: 0.19 0.07 -3.32; O 105: -1.16 -1.39 2.90; O 137: 2.33 -2.57 0.19; O 119: 0.48 1.93 3.06", "O": "atom 99", "is": "the most changed O within 4 Å", "neighbours_(and_how_many_O_each_metal_has)": "Ga at 1.87 Å (4 O), Zn at 1.88 Å (3 O), Zn at 1.91 Å (4 O)", "from_the_defect_Å": 2.86, "in_the_perfect_film": "Ga at 1.82 Å (4 O), Zn at 1.95 Å (5 O), Zn at 2.00 Å (4 O)", "moved_from_there_Å": 0.09, "initial-state_shift_in_r²SCAN_eV": 0.15, "of_which_the_change_from_the_perfect_film_eV": 0.77, "absorption_in_the_perfect_film": {"cross-section_in_Mb_at_every_0.5_eV_from_528_eV": {"r²SCAN, whole hole": "0.00 0.00 0.00 0.00 0.01 0.03 0.07 0.14 0.26 0.44 0.65 0.78 0.82 0.80 0.74 0.70 0.73 0.89 1.03 1.03 0.91 0.74 0.64 0.59 0.52 0.50 0.48 0.42 0.41 0.45 0.43 0.39 0.40 0.41 0.37 0.34 0.33 0.32 0.31 0.31 0.32", "r²SCAN, half a hole": "0.00 0.00 0.00 0.01 0.03 0.06 0.11 0.18 0.29 0.42 0.56 0.68 0.74 0.75 0.73 0.70 0.79 0.95 1.05 1.12 1.11 1.00 0.98 0.86 0.71 0.65 0.58 0.55 0.58 0.57 0.52 0.52 0.53 0.48 0.43 0.41 0.39 0.37 0.35 0.35 0.37", "LAK, whole hole": "0.00 0.00 0.00 0.00 0.01 0.03 0.08 0.16 0.28 0.48 0.67 0.76 0.80 0.79 0.71 0.66 0.69 0.86 1.02 1.02 0.88 0.70 0.60 0.55 0.50 0.49 0.46 0.41 0.40 0.43 0.43 0.40 0.39 0.39 0.35 0.34 0.32 0.32 0.31 0.30 0.31"}, "peaks_in_eV_(and_Mb)": {"r²SCAN, whole hole": "534.1 (0.82), 537.2 (1.05), 542.6 (0.45)", "r²SCAN, half a hole": "534.4 (0.75), 537.7 (1.14), 542.2 (0.59)", "LAK, whole hole": "534.2 (0.81), 537.2 (1.04), 542.6 (0.44)"}, "edge_eV": {"r²SCAN, whole hole": 531.98, "r²SCAN, half a hole": 531.86, "LAK, whole hole": 531.92}, "mean_energy_eV": {"r²SCAN, whole hole": 538.6, "r²SCAN, half a hole": 538.95, "LAK, whole hole": 538.57}}, "absorption_with_the_defect": {"cross-section_in_Mb_at_every_0.5_eV_from_528_eV": {"r²SCAN, whole hole": "0.00 0.00 0.00 0.00 0.00 0.02 0.07 0.16 0.29 0.43 0.61 0.78 0.86 0.86 0.87 0.86 0.83 0.78 0.77 0.80 0.85 0.81 0.65 0.51 0.51 0.55 0.51 0.46 0.43 0.40 0.40 0.41 0.40 0.40 0.43 0.40 0.34 0.33 0.34 0.32 0.30", "r²SCAN, half a hole": "0.00 0.00 0.00 0.00 0.01 0.04 0.10 0.19 0.28 0.39 0.54 0.66 0.73 0.77 0.87 0.94 0.89 0.85 0.91 0.99 1.07 1.02 0.81 0.72 0.77 0.73 0.62 0.55 0.52 0.51 0.51 0.50 0.50 0.56 0.54 0.44 0.40 0.41 0.38 0.34 0.34", "LAK, whole hole": "0.00 0.00 0.00 0.00 0.01 0.04 0.11 0.21 0.33 0.46 0.61 0.73 0.80 0.84 0.88 0.84 0.78 0.76 0.77 0.81 0.82 0.76 0.62 0.49 0.49 0.51 0.48 0.44 0.40 0.38 0.38 0.40 0.40 0.40 0.42 0.39 0.34 0.33 0.33 0.31 0.30"}, "peaks_in_eV_(and_Mb)": {"r²SCAN, whole hole": "535.1 (0.87), 538.1 (0.85), 540.5 (0.55), 545.1 (0.43)", "r²SCAN, half a hole": "535.5 (0.94), 538.1 (1.08), 540.1 (0.78), 544.7 (0.56)", "LAK, whole hole": "535.0 (0.88), 537.9 (0.83), 540.4 (0.51), 545.0 (0.42)"}, "edge_eV": {"r²SCAN, whole hole": 531.87, "r²SCAN, half a hole": 531.81, "LAK, whole hole": 531.69}, "mean_energy_eV": {"r²SCAN, whole hole": 538.64, "r²SCAN, half a hole": 538.99, "LAK, whole hole": 538.56}}, "change_from_the_perfect_film_eV": {"edge": {"r²SCAN, whole hole": -0.11, "r²SCAN, half a hole": -0.05, "LAK, whole hole": -0.23}, "mean energy": {"r²SCAN, whole hole": 0.03, "r²SCAN, half a hole": 0.04, "LAK, whole hole": -0.01}}, "run_times": ["r²SCAN ground state, with core levels and field gradients, in VASP, 2 runs (167 to 168 atoms): 620 to 646 s each on 16 vCPUs (AMD EPYC).", "r²SCAN single point with a core hole, and its absorption at that density, in VASP, 2 runs (167 to 168 atoms): 1,967 to 2,946 s each on 16 vCPUs (AMD EPYC, Intel Xeon).", "r²SCAN single point with half a core hole, and its absorption at that density, in VASP, 2 runs (167 to 168 atoms): 1,624 to 2,185 s each on 16 vCPUs (AMD EPYC, Intel Xeon).", "LAK single point with a core hole, and its absorption at that density, in VASP, 2 runs (167 to 168 atoms): 1,631 to 2,238 s each on 16 vCPUs (AMD EPYC).", "LAK ground state, with core levels and field gradients, in VASP, 2 runs (167 to 168 atoms): 816 to 1,178 s each on 16 vCPUs (AMD EPYC)."]}